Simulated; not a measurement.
{"property": "formation energy and charge levels of a defect in a 2D semiconductor or insulator", "host": "monolayer PdSe₂ (pentagonal)", "formula": "PdSe2", "defect": "Os on a site of Pd", "symbol": "Os_Pd", "series": ["Atoms on a site of Pd, in monolayer PdSe₂, with what is put in changing", "Monolayers with Os on the site of a cation, with the host changing"], "method": "Plane-wave PAW DFT in our DFT code, on a free-standing monolayer that repeats only in its plane, with no symmetry and no vibrations. r²SCAN+rVV10 made 89 rough relaxations in a cell of 48 sites at one k-point, from different sites, remade bonds, random moves and net spins, and from the lowest neutral shapes among 120 relaxations in the learned potential PET-MAD and in another. r²SCAN+rVV10 relaxed the lowest few at each charge in the main cell of 72 sites at Γ, and HSE06, which has no dispersion here, relaxed the lowest few of those, and each charge's shape at the next. r²SCAN+rVV10 also tried HSE06's lowest. rev-vdW-DF2 relaxed only r²SCAN+rVV10's lowest, or failing that HSE06's. Each of these three functionals has its own lattice, which is held. Forces were brought under 0.025 eV/Å. The charges from −2 to +2 were tried. The screened hybrid is a single point on HSE06's structure. It is r²SCAN with a share of exact exchange that follows the sheet's calculated screening, from 7% at short range to 100% at long range. Spin–orbit coupling is only in the values that name it, which are single points with any moment along the normal. Each listed charge's lowest state in the main cell was tested by our DFT code's search for lower electronic states. A charged cell is corrected to a lone defect by our own form of the dielectric-slab correction (after Komsa and others, Phys. Rev. X 4, 031044), with r²SCAN+rVV10's static polarisabilities and the far atoms' potentials.", "lab_check_and_known_error": "This kind missed its lab check for levels, sites and ionisation energies, and passed it for the type of doping. The levels were measured by tunnelling in Mo and W dichalcogenides on substrates, while these sheets are free, and are themselves uncertain by 0.1 to 0.35 eV. With spin–orbit shifts added, HSE06's one-electron levels missed 21 measured depths by 0.30 eV on average (14% of the gap, against a mark of 10%), mostly by being shallower, and ordered 87% of clearly different pairs rightly. Its charge transition levels missed 12 by 0.29 eV (15%), the screened hybrid's by 0.27 (14%), and both ordered only 55% rightly. HSE06 had the measured type of doping in 24 of 26 cases, and the site, shape or spin in 10 of 14, some of them measured on thicker crystals, and two hosts' ionisation energies missed by 3% on average. Before doubtful measurements were set aside those were 25 of 29, 10 of 15 and, for three hosts, 6%. No formation energy was checked against a measurement. In r²SCAN+rVV10, and mostly in Mo and W dichalcogenides, a cell about twice as large moved formation energies and levels by 0.02 eV on average (under 1% of the mean energy or gap), though a shallow carrier's can move by 0.2. In that functional VASP repeated 49 formation energies to 0.02 eV on average (0.7% of their mean size), and 99 levels to under 0.01 eV (0.3% of the gap). In 59 cases from across this kind, a search with three times the starts found an HSE06 state that was over 0.1 eV lower (4% of a typical gap) at 10 of 195 charges, by up to 0.85 eV, though at none in a Mo or W dichalcogenide.", "definitions": "A defect counts as named while its guests stay near their sites and no other atom leaves its own by most of a bond. Other defects of the same atoms, such as swaps, weren't searched in full. Charge transition levels are thermodynamic, between the lowest shapes and spins found at each charge, and include the weakly screened energy of charging a sheet in vacuum. Of the band gaps, only the screened hybrid's and G₀W₀'s have that energy too, so a level just beyond another method's edge (a negative depth) can be inside a free sheet's gap. The screened hybrid's depths can be a few tenths of an eV too large, as its gap is mostly wider than G₀W₀'s and lacks spin–orbit coupling. A substrate or a dielectric would narrow the gap, and make donors and acceptors shallower. A carrier spreads over the cell if its mean weight on the outer half of the atoms is over 60% of that on all. A charge that is only such a carrier isn't counted, and a method that doesn't hold a charge has no value for its levels. A defect that is positive at mid-gap acts as a donor, and one that is negative as an acceptor, while a neutral one may still be a deep trap. There two charges are given where a level lies within 0.1 eV, and a neutral defect's spread carrier counts as given up. The screening length is 2π times the in-plane polarisability. One-electron levels are Kohn–Sham eigenvalues above that method's valence band, aligned by the far atoms with no charge correction. They're among the ten bands on either side of the last filled one, less those that spread over the cell. Without spin or spin–orbit coupling each holds two electrons. HSE06's solid reservoirs have r²SCAN+rVV10's cells, which are scaled to its own minimum unless they hold layers, chains or molecules. In a limit that is rich in one of the host's elements, the monolayer sets the other's, and no further compound is considered. A method in which the monolayer is unstable against its elements has no such limits. Heights count from the bent sheet, and nearest atoms are in Å from the defect's middle, with z along the normal. Moments are Hirshfeld's. A small v is a vacancy.", "notes": ["HSE06 suits metals poorly, so its formation energies that rest on metallic Pd are less sure, though the levels don't rest on that. In HSE06, r²SCAN+rVV10 and rev-vdW-DF2 that metal has a cohesion of about 3.0, 4.4 and 4.0 eV an atom.", "HSE06 suits metals poorly, so its formation energies that rest on metallic Os are less sure, though the levels don't rest on that. In HSE06, r²SCAN+rVV10 and rev-vdW-DF2 that metal has a cohesion of about 7.5, 8.6 and 8.7 eV an atom.", "At the charge +2, HSE06 didn't hold a further hole at the defect.", "In HSE06 the level to the charge -2 lies well inside the conduction band, and isn't listed."], "host_values": {"lattice_constants_Å": {"HSE06": [5.681, 5.846], "r²SCAN+rVV10": [5.642, 5.846], "rev-vdW-DF2": [5.678, 5.882]}, "bonds_in_HSE06_Å": {"Se–Se": [2.37], "Pd–Se": [2.43, 2.44]}, "band_gap_eV": {"HSE06": 2.21, "screened hybrid": 2.8, "r²SCAN+rVV10": 1.61, "rev-vdW-DF2": 1.39, "r²SCAN+rVV10 with spin–orbit coupling": 1.6, "G₀W₀ from r²SCAN, on HSE06's structure": 2.54}, "valence_band_from_the_vacuum_eV": {"HSE06": -5.97, "screened hybrid": -6.3, "r²SCAN+rVV10": -5.61, "rev-vdW-DF2": -5.6, "r²SCAN+rVV10 with spin–orbit coupling": -5.61}, "static_screening_length_in_r²SCAN+rVV10_Å": 28.5, "formation_energy_eV_per_formula_unit": {"HSE06": -1.3, "r²SCAN+rVV10": -0.51, "rev-vdW-DF2": -0.38}}, "formation_energy_when_neutral_eV": {"from hcp Os and fcc Pd": {"HSE06": 2.82, "r²SCAN+rVV10": 2.81, "rev-vdW-DF2": 2.99}, "on the two limits": "They are lower bounds, since a guest's own compounds with the host's elements may form first, which can raise them by several eV.", "Se-rich, with Os from hcp Os": {"HSE06": 1.52, "r²SCAN+rVV10": 2.3, "rev-vdW-DF2": 2.6}, "Pd-rich, with Os from hcp Os": {"HSE06": 2.82, "r²SCAN+rVV10": 2.81, "rev-vdW-DF2": 2.99}}, "charge_with_the_Fermi_level_at_mid_gap": {"HSE06": "0", "screened hybrid": "0", "r²SCAN+rVV10": "0", "rev-vdW-DF2": "0"}, "charges_stable_within_the_gap": {"HSE06": [0, -1], "screened hybrid": [1, 0, -1]}, "charge_transition_levels": [{"transition": "(+1/0)", "from_the_vacuum_eV": {"HSE06": -6.0, "screened hybrid": -6.01, "r²SCAN+rVV10": -5.87, "rev-vdW-DF2": -5.86, "r²SCAN+rVV10 with spin–orbit coupling": -5.85}, "above_the_valence_band_eV": {"HSE06": -0.03, "screened hybrid": 0.29, "r²SCAN+rVV10": -0.26, "rev-vdW-DF2": -0.26, "r²SCAN+rVV10 with spin–orbit coupling": -0.25}, "below_the_conduction_band_eV": {"HSE06": 2.24, "screened hybrid": 2.51, "r²SCAN+rVV10": 1.87, "rev-vdW-DF2": 1.65, "r²SCAN+rVV10 with spin–orbit coupling": 1.85}}, {"transition": "(0/-1)", "from_the_vacuum_eV": {"HSE06": -4.23, "screened hybrid": -4.34, "r²SCAN+rVV10": -4.37, "rev-vdW-DF2": -4.57, "r²SCAN+rVV10 with spin–orbit coupling": -4.36}, "above_the_valence_band_eV": {"HSE06": 1.75, "screened hybrid": 1.96, "r²SCAN+rVV10": 1.25, "rev-vdW-DF2": 1.03, "r²SCAN+rVV10 with spin–orbit coupling": 1.25}, "below_the_conduction_band_eV": {"HSE06": 0.47, "screened hybrid": 0.85, "r²SCAN+rVV10": 0.36, "rev-vdW-DF2": 0.36, "r²SCAN+rVV10 with spin–orbit coupling": 0.36}}], "agreement_of_the_methods": "HSE06, r²SCAN+rVV10 and rev-vdW-DF2 agree on the sign of the formation energy from the elements, and span 0.18 eV, or 6% of the largest. HSE06, screened hybrid, r²SCAN+rVV10 and rev-vdW-DF2 agree on its charge at mid-gap. From the vacuum, the 4 functionals' (+1/0) levels span 0.15 eV, or 7% of HSE06's gap. From the vacuum, the 4 functionals' (0/-1) levels span 0.34 eV, or 15% of HSE06's gap.", "states": [{"charge": 1, "method": "HSE06", "net_spin_μB": 3, "structure": "One Os lies 0.08 Å along the normal from a site of Pd, with 4 Se at 2.42 (×3) and 2.44 Å.", "largest_moments_μB": ["Os 2.15", "Se 0.13", "Se 0.11", "Se 0.09", "Se 0.08"], "Bader_charges_e": ["Os +0.63"], "one_electron_levels_in_the_gap_eV": {"HSE06": ["2.06: up, empty, 57% on Se, 42% on Pd", "2.14: up, empty, 59% on Se, 37% on Pd", "0.67: down, empty, 44% on Os, 44% on Se, 13% on Pd", "0.85: down, empty, 51% on Os, 37% on Se, 12% on Pd", "1.18: down, empty, 82% on Os, 14% on Se", "2.16: down, empty, 56% on Se, 40% on Pd"], "r²SCAN+rVV10 with spin–orbit coupling": ["0.19: empty", "0.35: empty", "0.60: empty", "1.54 (×2): empty", "1.59: empty"]}, "charge_correction_eV": 0.67, "nearest_atoms": ["Os 0.00 0.00 -0.11", "Se -0.62 2.25 0.54", "Se 0.65 -2.27 -0.64", "Se -2.22 -0.67 0.63", "Se 2.25 0.70 -0.67", "Se -3.52 0.73 -0.80", "Se 3.53 -0.71 0.75"], "next_states_found": [{"higher_by_eV": {"HSE06": 0.2}, "net_spin_μB": 1, "structure": "One Os lies 0.33 Å along the normal and 0.10 Å sideways from a site of Pd, with 4 Se at 2.28, 2.42 (×2) and 2.46 Å. The sheet bends by 0.2 Å across the cell."}]}, {"charge": 0, "method": "HSE06", "net_spin_μB": 2, "structure": "One Os lies on a site of Pd, with 4 Se at 2.41 (×2) and 2.46 (×2) Å.", "largest_moments_μB": ["Os 1.73", "Se 0.06", "Se 0.06"], "Bader_charges_e": ["Os +0.49"], "one_electron_levels_in_the_gap_eV": {"HSE06": ["0.18: down, filled, 49% on Se, 37% on Os, 14% on Pd", "1.64: down, empty, 47% on Os, 36% on Se, 17% on Pd", "1.99: down, empty, 69% on Os, 22% on Se, 9% on Pd"], "r²SCAN+rVV10 with spin–orbit coupling": ["0.18: filled", "0.82: empty", "1.10: empty"]}, "nearest_atoms": ["Os 0.00 0.00 0.01", "Se 0.62 -2.24 -0.65", "Se -0.62 2.24 0.66", "Se 2.22 0.70 -0.78", "Se -2.23 -0.70 0.79", "Se -3.48 0.68 -0.71", "Se 3.49 -0.68 0.72"]}, {"charge": -1, "method": "HSE06", "net_spin_μB": 1, "structure": "One Os lies on a site of Pd, with 4 Se at 2.42 Å.", "largest_moments_μB": ["Os 1.05"], "Bader_charges_e": ["Os +0.32"], "one_electron_levels_in_the_gap_eV": {"HSE06": ["0.07: up, filled, 72% on Se, 27% on Pd", "0.50: up, filled, 44% on Se, 43% on Os, 13% on Pd", "0.67: up, filled, 46% on Se, 40% on Os, 14% on Pd", "0.07: down, filled, 72% on Se, 27% on Pd", "0.13: down, filled, 49% on Os, 40% on Se, 11% on Pd", "0.80: down, filled, 50% on Os, 38% on Se, 12% on Pd", "0.99: down, filled, 49% on Os, 38% on Se, 13% on Pd"], "r²SCAN+rVV10 with spin–orbit coupling": ["0.06 (×2): filled", "0.35: filled", "0.51: filled", "0.69: filled", "0.83: filled", "1.60: empty"]}, "charge_correction_eV": 0.66, "nearest_atoms": ["Os 0.00 0.00 0.00", "Se 0.64 -2.21 -0.70", "Se -0.65 2.21 0.70", "Se -2.20 -0.71 0.71", "Se 2.20 0.71 -0.72", "Se 3.49 -0.68 0.76", "Se -3.49 0.68 -0.76", "Se 0.63 3.63 -0.75", "Se -0.63 -3.63 0.76"]}], "lowest_neutral_shapes_of_the_search": [{"method": "r²SCAN+rVV10, roughly, in the small cell", "above_the_lowest_eV": 0.0, "net_spin_μB": 2, "structure": "One Os lies on a site of Pd, with 4 Se at 2.40 (×2) and 2.45 (×2) Å."}, {"method": "r²SCAN+rVV10, roughly, in the small cell", "above_the_lowest_eV": 0.67, "net_spin_μB": 2, "structure": "One Os lies 0.18 Å along the normal and 0.68 Å sideways from a site of Pd, with 5 Se at 2.36, 2.43, 2.50, 2.55 and 2.62 Å. Of the host's atoms, these have drawn apart: Se–Se from 2.39 to 3.23 Å. The sheet bends by 0.6 Å across the cell."}, {"method": "r²SCAN+rVV10, roughly, in the small cell", "above_the_lowest_eV": 0.99, "net_spin_μB": 2, "structure": "One Se lies 1.09 Å outwards and 0.54 Å sideways from a site of Se, with 1 Os at 2.27 Å and 1 Pd at 2.45 Å. From it, that site's other neighbours are 1 Se at 3.53 Å. One Os lies 0.66 Å inwards and 0.92 Å sideways from a site of Se, with 4 Se at 2.27, 2.37, 2.41 and 2.53 Å and 2 Pd at 3.09 and 3.37 Å. A site of Pd is empty, and around it Se–Se is 3.26 and 3.70 Å, against 3.34 and 3.55 Å in the perfect sheet. Those two sites are 2.45 Å apart. The sheet bends by 0.3 Å across the cell."}], "run_times": ["r²SCAN+rVV10 single point in our DFT code (48 atoms): 26 s on 4 vCPUs (AMD EPYC).", "r²SCAN+rVV10 rough relaxations of the search, up to eight in turn, in our DFT code, 21 runs (48 atoms): 115 to 2,324 s each on 4 vCPUs (AMD EPYC 9755).", "relaxations with a learned potential, and not DFT (48 atoms): 3 s on one shared H100.", "relaxations with the learned potential PET-MAD, and not DFT (48 atoms): 68 s on 16 vCPUs (Intel Xeon).", "r²SCAN+rVV10 single point in our DFT code, 6 runs (72 atoms): 35 to 244 s each on 16 vCPUs (AMD EPYC, AMD EPYC 9755, Intel Xeon 6975P-C).", "r²SCAN+rVV10 relaxation in our DFT code, 10 runs (72 atoms): 125 to 632 s each on 16 vCPUs (AMD EPYC 9755, Intel Xeon 6975P-C, Intel Xeon Platinum 8488C).", "HSE06 single point in our DFT code (72 atoms): 16 s on one H200.", "HSE06 relaxation in our DFT code, 6 runs (72 atoms): 14 to 54 s each on one H100.", "HSE06 search for a lower electronic state in our DFT code, 4 runs (72 atoms): 36 to 105 s each on one H100.", "r²SCAN+rVV10 search for a lower electronic state in our DFT code, 4 runs (72 atoms): 346 to 719 s each on 16 vCPUs (AMD EPYC 9755, Intel Xeon 6975P-C).", "screened hybrid single point in our DFT code (72 atoms): 30 s on one H200.", "screened hybrid single point with a search for a lower electronic state in our DFT code, 4 runs (72 atoms): 55 to 156 s each on one H100.", "rev-vdW-DF2 single point in our DFT code (72 atoms): 23 s on 16 vCPUs (AMD EPYC).", "rev-vdW-DF2 relaxation with a search for a lower electronic state in our DFT code, 4 runs (72 atoms): 98 to 661 s each on 16 vCPUs (Intel Xeon 6975P-C, Intel Xeon Platinum 8488C).", "r²SCAN+rVV10 spin–orbit single point in our DFT code (72 atoms): 17 s on one H100.", "r²SCAN+rVV10 spin–orbit single point with a search for a lower electronic state in our DFT code, 4 runs (72 atoms): 20 to 58 s each on one H100."]}